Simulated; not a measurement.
{"material": "amorphous In₁₁Te₈₉", "nominal_atomic_percent": {"In": 11.0, "Te": 89.0}, "how_its_cells_were_made": "A learned potential (a NEP) cooled 6 melts of about 100 atoms (starting temperature 1200 K) at 0.7 to 2.1 K/ps, under 0.3 GPa, and another, PET-MAD, annealed them. VASP, in r²SCAN+rVV10 without spin, then relaxed each glass's atoms and volume at 0 K. The melts were cooled under a load, which was chosen to bring six trial glasses near their measured densities. So fast a quench leaves more disorder than a real glass has, and the composition may really crystallise or unmix.", "cell": "Number 6 of 6. One cell's values scatter about the glass's.", "atoms_in_the_cell": {"In": 10, "Te": 87}, "structure": {"method": "A learned potential's quench, last relaxed in r²SCAN+rVV10 by our DFT code.", "cubic_cell_side_angstrom": 15.227, "positions_angstrom": {"In": [[8.88, 5.14, 2.68], [6.16, 3.65, 4.98], [14.66, 10.71, 8.06], [10.66, 1.69, 0.04], [3.84, 12.64, 0.73], [7.69, 0.92, 2.86], [4.67, 1.5, 10.73], [14.33, 6.79, 7.03], [12.24, 13.56, 5.65], [1.67, 0.43, 14.02]], "Te": [[7.24, 7.36, 3.8], [10.32, 8.37, 8.87], [4.5, 10.86, 9.76], [8.62, 1.84, 9.95], [1.89, 10.44, 6.72], [0.0, 6.55, 12.99], [0.49, 8.55, 3.32], [8.44, 11.63, 13.98], [4.54, 12.85, 7.72], [5.86, 8.75, 8.65], [11.41, 2.41, 8.93], [13.71, 11.94, 1.95], [5.15, 1.28, 6.18], [1.54, 7.84, 9.93], [6.83, 2.8, 12.4], [7.84, 11.67, 1.98], [8.68, 8.6, 14.52], [8.87, 7.63, 6.19], [4.99, 6.17, 4.96], [10.01, 9.35, 2.03], [14.84, 5.21, 9.38], [8.52, 15.16, 0.39], [2.73, 4.29, 8.81], [10.02, 1.64, 4.46], [4.48, 0.14, 0.11], [11.62, 11.22, 3.81], [0.25, 14.02, 11.84], [11.39, 6.97, 2.78], [8.95, 3.99, 5.58], [14.81, 5.88, 0.5], [4.63, 3.55, 14.1], [5.18, 6.51, 14.82], [3.89, 11.62, 3.31], [2.7, 7.63, 14.2], [5.33, 3.34, 8.54], [11.87, 13.76, 10.0], [11.69, 8.6, 13.43], [5.1, 10.97, 14.03], [4.96, 14.2, 12.34], [15.18, 4.16, 3.6], [9.1, 10.46, 6.02], [14.05, 3.01, 7.76], [8.74, 5.64, 15.02], [12.29, 1.59, 11.87], [15.04, 1.97, 0.34], [3.18, 9.03, 2.61], [0.84, 11.55, 13.21], [12.69, 6.55, 11.83], [0.42, 11.56, 4.57], [14.9, 9.81, 10.72], [1.09, 13.09, 0.31], [9.59, 13.92, 6.54], [10.6, 3.54, 13.16], [2.1, 3.61, 1.46], [2.16, 13.44, 9.7], [1.33, 14.12, 5.52], [12.93, 0.2, 14.45], [6.84, 11.07, 4.63], [2.53, 2.82, 12.39], [0.71, 0.21, 3.13], [6.48, 14.81, 8.6], [14.33, 9.38, 1.06], [6.03, 9.09, 0.66], [13.93, 13.48, 7.96], [11.77, 10.87, 11.67], [1.74, 7.16, 6.17], [12.72, 9.05, 6.83], [7.22, 13.26, 10.97], [10.01, 12.2, 8.66], [11.18, 12.15, 14.05], [3.43, 1.35, 2.59], [7.9, 8.55, 10.52], [12.86, 15.08, 3.4], [9.43, 14.97, 11.71], [10.89, 5.41, 9.03], [10.12, 13.36, 2.31], [5.78, 14.56, 4.13], [11.26, 3.27, 2.32], [6.52, 3.37, 2.18], [3.72, 7.97, 11.6], [1.83, 4.33, 5.92], [11.94, 5.6, 0.31], [7.25, 5.58, 11.44], [0.08, 1.59, 10.45], [8.14, 4.88, 8.91], [2.34, 0.96, 8.86], [13.05, 4.69, 5.56]]}}, "density": {"method": "The volume that VASP's r²SCAN+rVV10 gave after the learned potential's quench.", "known_error": "It was about 4% under the measured density in 32 chalcogenide glasses and films.", "g_per_cm3": 5.76}, "thermal_conductivity": {"method": "Calculated by the harmonic theory of Allen and Feldman, in r²SCAN+rVV10 without spin, by our plane-wave PAW DFT code. That relaxed the cell's atoms again at its volume, to 0.003 eV/Å, and found its force constants by perturbation theory, at 300 eV and Γ. They were interpolated to 4×4×4 wavevectors. The long-ranged forces of the Born charges are left out in this cell, and the levels there are smeared by 0.05 eV. A mode's diffusivity sums its couplings to the others by the heat flux, and we gave that sum's delta function a Gaussian's standard deviation of 0.27 meV, which is four spacings of the lower half of the modes. The modes have Bose–Einstein statistics, and the structure is frozen at every temperature. Anharmonicity, the long free paths of sound waves, any electrons' heat and a film's interfaces are left out.", "known_error": "It usually reads low, and it failed its check on changes. For about 35 chalcogenide glasses and films at room temperature, it gave a median of about 0.75 of the measured value, and 0.6 to 1.15 for eight in ten. Most bulk selenides read about 0.7, as did Ge₂Sb₂Te₅, the best-measured film, while one laboratory's films and two Te-rich glasses mostly read high. It followed the changes among bulk Ge–Ga–Se glasses, but among like tellurides it did worse than assuming none. Other temperatures are unchecked, and many such glasses soften or crystallise below 600 K.", "at_300_k_w_per_m_k": 0.141, "along_x_y_and_z_at_300_k_w_per_m_k": [0.153, 0.142, 0.128], "by_temperature_w_per_m_k": {"100 K": 0.133, "150 K": 0.138, "200 K": 0.14, "250 K": 0.141, "300 K": 0.141, "400 K": 0.142, "500 K": 0.142, "600 K": 0.142}, "notes_on_the_results": {"cautions": ["Its response to a field was very uneven, or off by over 10% by the program's estimate, so it was run again without the field."]}}, "notes_on_the_results": {"remarks": ["1 of the 6 melts showed Bragg peaks at first, and ended amorphous only when cooled again, faster."]}, "run_times": ["r²SCAN+rVV10 relaxation, perturbation theory with a field and Allen–Feldman sums in our DFT code (97 atoms): 3,104 s on 16 vCPUs (AMD EPYC).", "r²SCAN+rVV10 relaxation, perturbation theory and Allen–Feldman sums in our DFT code (97 atoms): 3,010 s on 16 vCPUs (AMD EPYC)."]}